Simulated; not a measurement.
{"formula": "V2Pt", "space_group": "Fmmm", "property": "optical response and colour of a metal", "method": {"name": "r²SCAN", "program": "dft", "known_error": "In our tests on 21 metals, its reflectance near 633 nm missed the measured one by 4 percentage points in the median, but by 19 to 28 in copper, TiN and AuAl₂, and in an earlier test by 38 in VN."}, "notes": ["The spectrum is that of independent particles, without local fields or spin–orbit coupling. The free electrons' damping isn't calculated, but taken as 0.1 eV. The transitions between bands are smeared by 0.1 eV, and their lifetimes, which would smooth peaks and dips, are left out.", "A reflectance is a flat surface's at normal incidence, and the colour is that of its mirror reflection in daylight. They and ε are means over polarisations. The film is free-standing and has that mean ε, and the sunlight is AM1.5G. The sphere is far smaller than the wavelength, and a value for a range is a mean over photon energy.", "These are the figures of the magnetic order that is given, and can change much with that order. The plasma energy and colour can be far off if the moments are false.", "The lowest plasmon is taken as the first energy at which ε₁ rises through zero with an ε₂ under 2, or under 5 if that zero is sharp. The strongest peak of energy loss can lie far higher. Over 8 eV ε₁ often grazes zero, so the plasmon can be many eV wide, and another zero could have counted. Its energy hasn't been tested against measurement."], "caution": "The crystal's structure or ground state is in some doubt; see the notes after the results.", "structure": {"cell": {"a": 3.696, "b": 3.829, "c": 11.926}, "sites": [["V", "8i", 0, 0, 0.3349], ["Pt", "4a", 0, 0, 0]], "relaxed_in": "r²SCAN", "starting_structure": "a guess, made by putting other elements into a structure that a learned potential had relaxed, and scaling its cell"}, "values": {"unscreened_plasma_energy_of_free_electrons_eV": 4.23, "least_unscreened_plasma_energy_over_polarisations_eV": 3.83, "polarisation_of_plasmon_and_onset": "along a", "lowest_plasmon_eV": 12.89, "interband_onset_eV": null, "reflectance_percent": {"450 nm": 61, "550 nm": 61, "633 nm": 61, "650 nm": 61}, "permittivity_at_633_nm": {"ε1": 6.6, "ε2": 36}, "interband_ε2": {"0.5 eV": 74, "0.75 eV": 34, "1 eV": 34, "1.25 eV": 40, "1.5 eV": 32, "2 eV": 35, "3 eV": 28, "5 eV": 7.5}, "colour_CIELAB": {"L*": 82, "a*": 0, "b*": 0, "C*": 0}, "sunlight_absorbed_by_an_opaque_piece_percent": 38, "daylight_through_a_10_nm_film_percent": 12, "width_of_hyperbolic_range_eV": 0.0, "absorption_of_a_small_sphere_in_water_um2_per_um3": {"400 to 700 nm": 8.5, "700 to 1350 nm": 3.6}, "mean_interband_ε2_from_800_to_2500_nm": 38}, "ground_state": {"method": "r²SCAN", "program": "dft", "energy_above_hull_meV_per_atom": 169, "magnetic_order": "antiferromagnetic", "kind_of_order_is_decided_in_this_method": false}, "notes_on_the_results": {"notes": ["The free electrons' plasma energy is 4.23 eV (4.7 along a, 4.2 along b and 3.8 along c). The plasmon is given for light polarised along a, where the crystal conducts best. That polarisation's ε₁ first rises through zero at 0.95 eV, but with an ε₂ of 35 that is too damped to count as a plasmon. The lowest zero that is sharp, or has little loss, is the plasmon at 12.89 eV.", "For light polarised along a, the ε₂ of the transitions between bands is already over 1 at 0.3 eV, the lowest energy that is looked at, so no onset is given. A clear window, in which it stays under 1 just above the plasmon, is looked for only where the plasmon lies under 5 eV.", "At 633 nm, by axis, ε is 15 + 35i along a, 6.1 + 38i along b and −1.4 + 35i along c. Depending on the polarisation, it reflects 58% along a, 62% along b and 63% along c, a contrast of 5 points.", "The absorption of a small sphere of it in water has no strong, clear peak between 0.5 and 5 eV, but rises to 67 μm² per μm³ by 5 eV. The sphere's plasmon needs ε₁ near −3.5 and a small ε₂.", "From 1.93 eV to 2.74 eV, ε₁ is negative for one polarisation and positive for another, and that is the widest of several such stretches. But to count as hyperbolic it has to be larger in size than ε₂ in both, and no such range is 0.05 eV wide. Within that stretch it comes nearest at 2.28 eV, where ε is 9.0 + 40i along a, 5.0 + 34i along b and −6.1 + 27i along c.", "The remaining notes are on the crystal's structure and ground state.", "The crystal's relaxation moved far from the starting structure.", "Another structure of this formula, one built by analogy with a form of Nb₂Pt, in space group P4_2/mnm, lies 67 meV per atom below the crystal.", "The magnetic order is undecided, since the lowest states are too close to rank with confidence. DFT often gives a metal weak moments that the real one lacks, so this one's may not be real."]}, "run_times": {"this_property": ["r²SCAN single point with independent-particle optics (6 atoms, 2,700 k-points, 103 bands, k·p interpolation between the k-points, spin-polarised): 2.1 min on 16 vCPUs (AMD EPYC)."]}}